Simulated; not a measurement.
{"material": "amorphous Zn₁O₀.₇₃N₀.₁₈ on monolayer WS₂", "family": "amorphous insulators on monolayer channels", "design": {"channel": "WS2", "host": "Zn", "guest": null, "share": 0.3, "nitrogen": 0.2}, "what": "one periodic stack of amorphous Zn₁O₀.₇₃N₀.₁₈ and monolayer WS₂, with two interfaces", "formula": "W12Zn84H8N16O64S24", "method": "A stack is periodic, with one perfect trigonal prismatic sheet of 12 formula units between the two faces of a film of the insulator. The film was melted and quenched alone by the learned potential PET-MAD, with every mass set to 25 u, and four hydrogens on each face, which extra anions balance (two H₂O in an oxide). Restraints kept it within 21 Å, the anions apart, and each hydrogen on an anion near its face. That potential, with D3's dispersion, laid the sheet on the film and set the stack's height. Then r²SCAN+rVV10 relaxed its atoms for up to about eight steps at Γ, and r²SCAN at one other k-point lined up the sheet and the film's middle by the potentials at their atoms. The insulator's edges are medians over 5 cells of the glass alone, which PET-MAD quenched and r²SCAN relaxed. They are from PBE0 with 1/ε∞ of exact exchange, in one snapshot of PET-MAD's zero-point and 300 K vibrations. The sheet is cut from the 2H crystal, as r²SCAN+rVV10 relaxes that. Its edges are the free sheet's in HSE06, each moved as spin–orbit coupling moves r²SCAN's. The code is our DFT code, but for the crystal, the spin–orbit shifts and the glass's ε∞, which are VASP's.", "check_against_measurements": {"summary": "This method failed its check, against 20 barriers for holes by photoemission on MoS₂ and WS₂ of one or more layers. A change of insulator was 1.31 eV off (root mean square), where 0.5 was allowed and predicting no change gives 1.28. The values were 1.0 eV off, and the worst, one each of TiO₂ and ZnO, 2.5 eV. Three changes of channel on silica were 0.95 eV off, against 0.57. Six conduction edges by internal photoemission were from 0.4 eV too low to 1.4 eV too high. These figures are from before hydrogen was tethered to the anions in the melt. The channel's gap, which the barrier for electrons subtracts, is unchecked, as are the density, the permittivity and the bonds.", "properties": {}}, "caveats": ["The barriers rest on the dipoles of the film's faces, which the potential and the assumed amount of hydrogen set, and the standard errors leave that out. The potential feels no long-range field, and nothing keeps a film unpolarised. So a stack's barriers are for the film's middle, between faces whose own can differ by 2 eV. An insulator that is grown on a sheet may meet it quite differently, and its screening of the sheet's gap isn't included.", "A stack has a gap if r²SCAN gives it over 0.3 eV at its one k-point. The others are averaged in, and the mean is unsound if they are the majority.", "By our own rule, a cell is partly crystallised if its cations' strongest Bragg peak is over half a perfect crystal's. Glassy ones have 0.15 to 0.4 of it, and some lie between.", "The hybrid's gaps of these glasses can miss those of real films by about 2 eV either way. Silica's is 9.9 eV against a measured 8.9 (Afanas'ev and Stesmans, 2000).", "The quick quench leaves defects in some films, such as molecules of water, or silicon with under four anions."], "this_stack": {"electron_barrier_ev": 0.703, "hole_barrier_ev": -0.632, "r2scan_gap_at_one_k_point_ev": 0.799}, "mean_of_all_stacks": {"electron_barrier_ev": 0.245, "hole_barrier_ev": -0.177, "percent_with_a_gap": 100.0}, "partly_crystallised": false, "strongest_bragg_peak_of_the_cations": 0.242, "closest_pair_across_without_hydrogen": {"atoms": "S–Zn", "angstrom": 2.81}, "hydrogens_on_no_anion": 0, "oxygens_with_two_or_more_hydrogens": 0, "quench_ps": 16.5, "structure_from_learned_potential": {"lattice_angstrom": [[10.97, 0.0, 0.0], [-5.485, 9.5, 0.0], [0.0, 0.0, 27.478]], "sites_fractional": [["W", 0.1691, 0.6695, 0.055], ["S", 0.8354, 0.3353, 0.9993], ["S", 0.8369, 0.3351, 0.113], ["W", 0.3361, 0.0012, 0.056], ["S", 0.9995, 0.6691, 0.9993], ["S", 0.0043, 0.6682, 0.1135], ["W", 0.1676, 0.1679, 0.0573], ["S", 0.8336, 0.8331, 0.0003], ["S", 0.8352, 0.8355, 0.1143], ["W", 0.336, 0.5019, 0.0565], ["S", 0.0024, 0.1673, 0.9997], ["S", 0.0005, 0.1693, 0.1138], ["W", 0.5019, 0.8351, 0.0563], ["S", 0.1699, 0.5013, 0.9987], ["S", 0.1695, 0.5043, 0.1116], ["W", 0.5012, 0.3333, 0.0579], ["S", 0.1665, 0.0003, 0.0004], ["S", 0.1707, 0.0021, 0.113], ["W", 0.6691, 0.6685, 0.0578], ["S", 0.3347, 0.3323, 0.0014], ["S", 0.3343, 0.3356, 0.1143], ["W", 0.8352, 0.0011, 0.0568], ["S", 0.5046, 0.6691, 0.0004], ["S", 0.501, 0.6684, 0.1138], ["W", 0.669, 0.1689, 0.0563], ["S", 0.3367, 0.8361, 0.9985], ["S", 0.3346, 0.8345, 0.1127], ["W", 0.8364, 0.502, 0.0569], ["S", 0.5025, 0.1693, 0.9997], ["S", 0.5022, 0.1666, 0.1136], ["W", 0.0008, 0.834, 0.0571], ["S", 0.6666, 0.5, 0.0016], ["S", 0.6694, 0.501, 0.1145], ["W", 0.0024, 0.3354, 0.0559], ["S", 0.6694, 0.0019, 0.9995], ["S", 0.6681, 0.0024, 0.1129], ["N", 0.276, 0.7239, 0.3798], ["Zn", 0.6434, 0.4531, 0.6776], ["Zn", 0.1904, 0.7044, 0.8682], ["N", 0.3398, 0.2528, 0.6098], ["O", 0.0746, 0.8769, 0.751], ["N", 0.8955, 0.6041, 0.4693], ["Zn", 0.2519, 0.4565, 0.249], ["O", 0.8273, 0.8609, 0.4999], ["Zn", 0.9018, 0.685, 0.75], ["Zn", 0.4425, 0.0203, 0.3186], ["O", 0.6495, 0.8336, 0.8592], ["N", 0.5856, 0.5202, 0.5247], ["O", 0.5304, 0.7582, 0.5069], ["Zn", 0.4711, 0.7703, 0.3537], ["O", 0.9253, 0.6361, 0.5802], ["O", 0.8655, 0.5297, 0.3471], ["Zn", 0.3901, 0.2731, 0.2825], ["Zn", 0.6665, 0.3744, 0.338], ["O", 0.2565, 0.4324, 0.5304], ["Zn", 0.5506, 0.3758, 0.474], ["Zn", 0.3178, 0.2864, 0.786], ["Zn", 0.6401, 0.9403, 0.6113], ["Zn", 0.2814, 0.5178, 0.8046], ["N", 0.5791, 0.0615, 0.5864], ["Zn", 0.1798, 0.8673, 0.6952], ["Zn", 0.604, 0.5985, 0.2862], ["N", 0.0976, 0.8902, 0.422], ["Zn", 0.7097, 0.0455, 0.3558], ["O", 0.5965, 0.4142, 0.4002], ["Zn", 0.8001, 0.5697, 0.4082], ["Zn", 0.5092, 0.0361, 0.7117], ["Zn", 0.214, 0.0498, 0.6067], ["O", 0.2282, 0.8931, 0.8599], ["O", 0.7219, 0.2355, 0.3584], ["Zn", 0.05, 0.0411, 0.7263], ["Zn", 0.1317, 0.9812, 0.8934], ["Zn", 0.2152, 0.3166, 0.589], ["O", 0.6779, 0.346, 0.824], ["O", 0.1931, 0.3184, 0.8297], ["O", 0.344, 0.6806, 0.8478], ["Zn", 0.5531, 0.2454, 0.771], ["Zn", 0.8296, 0.8776, 0.3554], ["O", 0.8995, 0.1047, 0.2573], ["Zn", 0.1193, 0.7745, 0.5654], ["O", 0.9408, 0.874, 0.8872], ["O", 0.3826, 0.4909, 0.9132], ["O", 0.996, 0.3816, 0.4293], ["Zn", 0.4344, 0.5556, 0.4948], ["Zn", 0.1886, 0.5966, 0.6354], ["O", 0.089, 0.6692, 0.6753], ["O", 0.3728, 0.894, 0.7586], ["Zn", 0.2633, 0.0691, 0.4195], ["O", 0.7398, 0.7198, 0.4001], ["O", 0.3724, 0.1501, 0.8021], ["Zn", 0.8805, 0.4159, 0.477], ["O", 0.7901, 0.6468, 0.6893], ["Zn", 0.0225, 0.2065, 0.3141], ["Zn", 0.9291, 0.3925, 0.3645], ["Zn", 0.6257, 0.1165, 0.5194], ["Zn", 0.507, 0.6394, 0.8699], ["O", 0.1122, 0.7786, 0.3031], ["Zn", 0.9749, 0.2426, 0.6501], ["Zn", 0.3948, 0.91, 0.6157], ["N", 0.0192, 0.9048, 0.2179], ["Zn", 0.2357, 0.3087, 0.4686], ["Zn", 0.8948, 0.6857, 0.894], ["Zn", 0.9051, 0.815, 0.4454], ["O", 0.9224, 0.0237, 0.7862], ["O", 0.2397, 0.2309, 0.7208], ["O", 0.4646, 0.5766, 0.2343], ["O", 0.264, 0.6532, 0.2513], ["N", 0.902, 0.0759, 0.3656], ["Zn", 0.2905, 0.306, 0.8872], ["Zn", 0.2052, 0.555, 0.4256], ["O", 0.9085, 0.0708, 0.6891], ["Zn", 0.6462, 0.498, 0.8303], ["O", 0.8528, 0.321, 0.6535], ["Zn", 0.3207, 0.0517, 0.5108], ["O", 0.4333, 0.9732, 0.4876], ["Zn", 0.3845, 0.7981, 0.5244], ["N", 0.5722, 0.2593, 0.701], ["Zn", 0.9325, 0.1689, 0.4294], ["Zn", 0.0923, 0.557, 0.7319], ["Zn", 0.9966, 0.198, 0.8178], ["Zn", 0.1697, 0.9402, 0.2619], ["O", 0.0497, 0.9247, 0.6505], ["O", 0.7787, 0.1047, 0.4847], ["Zn", 0.8944, 0.4511, 0.8269], ["O", 0.5928, 0.8184, 0.7598], ["Zn", 0.4862, 0.8637, 0.8149], ["Zn", 0.2796, 0.4345, 0.3552], ["O", 0.903, 0.5639, 0.2334], ["Zn", 0.5367, 0.5638, 0.3996], ["O", 0.3549, 0.212, 0.4693], ["Zn", 0.2445, 0.9429, 0.791], ["O", 0.3466, 0.0858, 0.2787], ["O", 0.0958, 0.4241, 0.3272], ["Zn", 0.071, 0.5631, 0.2223], ["O", 0.6994, 0.1361, 0.7537], ["O", 0.7652, 0.6796, 0.796], ["O", 0.1659, 0.4128, 0.6419], ["O", 0.3015, 0.1501, 0.9041], ["Zn", 0.9413, 0.716, 0.6439], ["Zn", 0.6398, 0.6913, 0.6586], ["Zn", 0.0179, 0.0037, 0.5217], ["Zn", 0.4065, 0.8914, 0.4226], ["O", 0.5907, 0.9038, 0.4066], ["Zn", 0.6854, 0.9051, 0.467], ["O", 0.6717, 0.4009, 0.6095], ["O", 0.5095, 0.5342, 0.6952], ["Zn", 0.0946, 0.7448, 0.4667], ["O", 0.5052, 0.8832, 0.6702], ["O", 0.4755, 0.6008, 0.3346], ["Zn", 0.4125, 0.0862, 0.8689], ["Zn", 0.789, 0.3209, 0.72], ["N", 0.7187, 0.8228, 0.6096], ["O", 0.6664, 0.2825, 0.4784], ["O", 0.5421, 0.0257, 0.8572], ["Zn", 0.9326, 0.2032, 0.5317], ["Zn", 0.1475, 0.8053, 0.3719], ["O", 0.0949, 0.4065, 0.2074], ["Zn", 0.6703, 0.7346, 0.5469], ["Zn", 0.9221, 0.2473, 0.2104], ["O", 0.4217, 0.0664, 0.3862], ["N", 0.2627, 0.5592, 0.7381], ["Zn", 0.8319, 0.8625, 0.8298], ["O", 0.6812, 0.5928, 0.8944], ["Zn", 0.6878, 0.0558, 0.2571], ["N", 0.2612, 0.727, 0.5824], ["O", 0.0514, 0.1632, 0.482], ["Zn", 0.1931, 0.6395, 0.3167], ["Zn", 0.1554, 0.5341, 0.5379], ["Zn", 0.5998, 0.2039, 0.4157], ["Zn", 0.5897, 0.6401, 0.7585], ["Zn", 0.4678, 0.7722, 0.252], ["Zn", 0.8676, 0.4391, 0.5971], ["O", 0.9119, 0.5026, 0.7567], ["Zn", 0.7615, 0.9984, 0.7407], ["Zn", 0.4082, 0.7496, 0.722], ["Zn", 0.8551, 0.9123, 0.2442], ["Zn", 0.7068, 0.1641, 0.8293], ["N", 0.9908, 0.5848, 0.8798], ["O", 0.9534, 0.3923, 0.5422], ["Zn", 0.5032, 0.3806, 0.5761], ["Zn", 0.7896, 0.5904, 0.5265], ["Zn", 0.2911, 0.4271, 0.6975], ["N", 0.5466, 0.929, 0.3025], ["Zn", 0.9087, 0.6634, 0.2934], ["O", 0.3342, 0.0104, 0.6612], ["O", 0.8983, 0.2804, 0.8408], ["O", 0.2455, 0.3141, 0.2957], ["O", 0.0011, 0.1479, 0.588], ["O", 0.737, 0.2218, 0.2213], ["O", 0.4702, 0.4974, 0.8094], ["Zn", 0.9064, 0.9666, 0.6277], ["O", 0.2105, 0.6669, 0.4829], ["N", 0.3364, 0.4732, 0.4254], ["Zn", 0.7347, 0.3861, 0.236], ["N", 0.1493, 0.9507, 0.5439], ["Zn", 0.6327, 0.2127, 0.6313], ["Zn", 0.3794, 0.2159, 0.6764], ["O", 0.5932, 0.4067, 0.2779], ["O", 0.661, 0.8707, 0.2178], ["O", 0.7951, 0.7605, 0.2943], ["H", 0.9826, 0.8057, 0.2045], ["H", 0.4924, 0.5855, 0.2005], ["H", 0.0585, 0.9689, 0.1885], ["H", 0.6611, 0.8852, 0.1831], ["H", 0.6612, 0.8911, 0.8873], ["H", 0.9753, 0.5168, 0.9075], ["H", 0.6422, 0.5311, 0.9222], ["H", 0.315, 0.5125, 0.9272]]}, "structure_after_r2scan": {"lattice_angstrom": [[10.97, 0.0, 0.0], [-5.485, 9.5, 0.0], [0.0, 0.0, 27.478]], "sites_fractional": [["W", 0.2277, 0.6335, 0.0582], ["S", 0.8949, 0.3023, 0.9996], ["S", 0.8923, 0.2974, 0.1137], ["W", 0.3939, 0.9667, 0.0567], ["S", 0.0614, 0.6333, 0.0011], ["S", 0.0611, 0.6339, 0.1154], ["W", 0.2278, 0.1338, 0.0567], ["S", 0.8939, 0.7976, 0.9996], ["S", 0.8922, 0.7999, 0.1136], ["W", 0.3939, 0.4668, 0.0571], ["S", 0.0623, 0.1349, 0.9991], ["S", 0.0601, 0.1329, 0.1135], ["W", 0.5605, 0.8002, 0.0563], ["S", 0.2261, 0.4677, 0.001], ["S", 0.2281, 0.4658, 0.1146], ["W", 0.5599, 0.2991, 0.0572], ["S", 0.2259, 0.9657, 0.9999], ["S", 0.2282, 0.9676, 0.1142], ["W", 0.7269, 0.6329, 0.0571], ["S", 0.3945, 0.3011, 0.0], ["S", 0.3936, 0.2998, 0.1144], ["W", 0.8949, 0.9666, 0.0557], ["S", 0.5603, 0.6329, 1.0], ["S", 0.5607, 0.6343, 0.114], ["W", 0.7263, 0.1341, 0.0558], ["S", 0.3924, 0.7987, 0.9997], ["S", 0.396, 0.8017, 0.1144], ["W", 0.8942, 0.4667, 0.058], ["S", 0.5588, 0.1335, 0.9989], ["S", 0.5605, 0.1325, 0.1139], ["W", 0.0604, 0.7998, 0.0576], ["S", 0.728, 0.4659, 0.0005], ["S", 0.7259, 0.4658, 0.1147], ["W", 0.0605, 0.3004, 0.0572], ["S", 0.7271, 0.9667, 0.9986], ["S", 0.7294, 0.9689, 0.1118], ["N", 0.2633, 0.7404, 0.3801], ["Zn", 0.6297, 0.4549, 0.6789], ["Zn", 0.1781, 0.6971, 0.8653], ["N", 0.3268, 0.2534, 0.6083], ["O", 0.0644, 0.8761, 0.7504], ["N", 0.8869, 0.6225, 0.4691], ["Zn", 0.2339, 0.4746, 0.2503], ["O", 0.8115, 0.8741, 0.5005], ["Zn", 0.8934, 0.6839, 0.7506], ["Zn", 0.4316, 0.0381, 0.3204], ["O", 0.6372, 0.8252, 0.8602], ["N", 0.5723, 0.5297, 0.5247], ["O", 0.5158, 0.7687, 0.5067], ["Zn", 0.4592, 0.7878, 0.3551], ["O", 0.9082, 0.6414, 0.5812], ["O", 0.8501, 0.5429, 0.3463], ["Zn", 0.3774, 0.2918, 0.2829], ["Zn", 0.6488, 0.3859, 0.3399], ["O", 0.2434, 0.4418, 0.5305], ["Zn", 0.5386, 0.3877, 0.473], ["Zn", 0.3085, 0.2838, 0.7832], ["Zn", 0.6327, 0.9474, 0.6108], ["Zn", 0.2716, 0.5152, 0.8028], ["N", 0.5684, 0.0665, 0.5866], ["Zn", 0.1615, 0.8656, 0.6918], ["Zn", 0.5914, 0.6167, 0.2875], ["N", 0.0823, 0.9083, 0.4216], ["Zn", 0.6976, 0.0592, 0.355], ["O", 0.5833, 0.4314, 0.4005], ["Zn", 0.7882, 0.5848, 0.4084], ["Zn", 0.4976, 0.0362, 0.7114], ["Zn", 0.1971, 0.0513, 0.6047], ["O", 0.2163, 0.8868, 0.8581], ["O", 0.7084, 0.2494, 0.3584], ["Zn", 0.0376, 0.0395, 0.7236], ["Zn", 0.12, 0.9771, 0.8881], ["Zn", 0.2038, 0.3214, 0.5875], ["O", 0.6651, 0.3363, 0.8257], ["O", 0.1846, 0.3155, 0.8281], ["O", 0.3334, 0.6722, 0.8489], ["Zn", 0.5412, 0.2376, 0.7717], ["Zn", 0.8172, 0.8921, 0.3575], ["O", 0.8874, 0.127, 0.257], ["Zn", 0.1045, 0.7775, 0.568], ["O", 0.9283, 0.8747, 0.8856], ["O", 0.3662, 0.4811, 0.9123], ["O", 0.9842, 0.3963, 0.428], ["Zn", 0.4218, 0.5658, 0.4953], ["Zn", 0.1767, 0.5984, 0.6361], ["O", 0.0695, 0.6668, 0.675], ["O", 0.372, 0.8951, 0.761], ["Zn", 0.2495, 0.086, 0.4204], ["O", 0.7248, 0.733, 0.4005], ["O", 0.3594, 0.1465, 0.803], ["Zn", 0.8729, 0.4344, 0.4765], ["O", 0.773, 0.6502, 0.6925], ["Zn", 0.0124, 0.2218, 0.3148], ["Zn", 0.9162, 0.4079, 0.3637], ["Zn", 0.6137, 0.1296, 0.5199], ["Zn", 0.5002, 0.6286, 0.869], ["O", 0.0987, 0.7946, 0.3037], ["Zn", 0.9618, 0.2451, 0.6485], ["Zn", 0.3852, 0.9138, 0.6159], ["N", 0.0136, 0.9355, 0.2194], ["Zn", 0.2213, 0.3219, 0.4679], ["Zn", 0.8805, 0.6849, 0.8879], ["Zn", 0.8915, 0.8294, 0.4467], ["O", 0.9113, 0.0233, 0.7843], ["O", 0.2278, 0.2286, 0.7191], ["O", 0.4485, 0.5896, 0.2352], ["O", 0.2519, 0.6735, 0.2513], ["N", 0.8903, 0.0908, 0.3649], ["Zn", 0.2845, 0.2976, 0.8832], ["Zn", 0.1925, 0.5728, 0.4266], ["O", 0.8964, 0.0742, 0.6878], ["Zn", 0.6354, 0.4894, 0.8294], ["O", 0.8408, 0.3247, 0.6529], ["Zn", 0.3091, 0.0678, 0.5121], ["O", 0.4206, 0.9866, 0.4891], ["Zn", 0.3706, 0.8088, 0.5249], ["N", 0.5602, 0.2592, 0.7017], ["Zn", 0.9184, 0.1821, 0.4292], ["Zn", 0.0802, 0.5576, 0.7311], ["Zn", 0.9871, 0.1971, 0.8164], ["Zn", 0.1586, 0.9599, 0.2653], ["O", 0.0362, 0.9273, 0.6503], ["O", 0.7655, 0.1181, 0.484], ["Zn", 0.8826, 0.4445, 0.8264], ["O", 0.5865, 0.8157, 0.76], ["Zn", 0.4791, 0.8595, 0.8159], ["Zn", 0.2641, 0.451, 0.3552], ["O", 0.8915, 0.586, 0.2317], ["Zn", 0.5218, 0.5788, 0.4001], ["O", 0.3417, 0.2264, 0.4705], ["Zn", 0.2352, 0.9384, 0.7885], ["O", 0.3387, 0.1058, 0.279], ["O", 0.0818, 0.4416, 0.3239], ["Zn", 0.0627, 0.5896, 0.2222], ["O", 0.6898, 0.1374, 0.7552], ["O", 0.7588, 0.675, 0.799], ["O", 0.1528, 0.4134, 0.6412], ["O", 0.2896, 0.1414, 0.9052], ["Zn", 0.9174, 0.7163, 0.6447], ["Zn", 0.6187, 0.6931, 0.6586], ["Zn", 0.0027, 0.0156, 0.5235], ["Zn", 0.3907, 0.9051, 0.4244], ["O", 0.5778, 0.9223, 0.4072], ["Zn", 0.6712, 0.9175, 0.4675], ["O", 0.6573, 0.405, 0.6107], ["O", 0.4941, 0.5327, 0.6946], ["Zn", 0.0859, 0.7738, 0.4719], ["O", 0.4976, 0.8859, 0.6707], ["O", 0.46, 0.6173, 0.3346], ["Zn", 0.4012, 0.0778, 0.8677], ["Zn", 0.777, 0.3206, 0.7196], ["N", 0.7048, 0.8238, 0.6099], ["O", 0.6566, 0.297, 0.4788], ["O", 0.5344, 0.0199, 0.8602], ["Zn", 0.9212, 0.2155, 0.5304], ["Zn", 0.1345, 0.8195, 0.374], ["O", 0.0858, 0.4323, 0.2032], ["Zn", 0.6558, 0.7415, 0.5462], ["Zn", 0.9128, 0.278, 0.2151], ["O", 0.4097, 0.0824, 0.3876], ["N", 0.251, 0.5594, 0.7368], ["Zn", 0.8187, 0.8639, 0.8273], ["O", 0.6669, 0.5807, 0.8954], ["Zn", 0.6742, 0.0743, 0.2568], ["N", 0.2489, 0.7313, 0.5838], ["O", 0.0382, 0.1735, 0.481], ["Zn", 0.1805, 0.658, 0.3171], ["Zn", 0.1438, 0.5454, 0.5379], ["Zn", 0.5903, 0.2097, 0.4175], ["Zn", 0.5852, 0.6383, 0.7576], ["Zn", 0.4562, 0.7873, 0.2544], ["Zn", 0.8533, 0.4445, 0.5971], ["O", 0.8999, 0.5, 0.7573], ["Zn", 0.7488, 0.9985, 0.7387], ["Zn", 0.4004, 0.7497, 0.722], ["Zn", 0.8434, 0.9328, 0.2469], ["Zn", 0.6971, 0.1589, 0.8304], ["N", 0.978, 0.5834, 0.8789], ["O", 0.9413, 0.4027, 0.5417], ["Zn", 0.4919, 0.3879, 0.5757], ["Zn", 0.7765, 0.5991, 0.5263], ["Zn", 0.2769, 0.4247, 0.6963], ["N", 0.5354, 0.9468, 0.3027], ["Zn", 0.8956, 0.6803, 0.2939], ["O", 0.3223, 0.0106, 0.6619], ["O", 0.8898, 0.2768, 0.8433], ["O", 0.2298, 0.3289, 0.2952], ["O", 0.9872, 0.1488, 0.5853], ["O", 0.7238, 0.2437, 0.2216], ["O", 0.4626, 0.4932, 0.8084], ["Zn", 0.8928, 0.9698, 0.6266], ["O", 0.1952, 0.6822, 0.4838], ["N", 0.3211, 0.4878, 0.4251], ["Zn", 0.7238, 0.4085, 0.2388], ["N", 0.1308, 0.9493, 0.541], ["Zn", 0.6197, 0.2163, 0.6318], ["Zn", 0.3687, 0.2152, 0.6747], ["O", 0.5808, 0.4252, 0.2789], ["O", 0.6482, 0.886, 0.2198], ["O", 0.7829, 0.7775, 0.2947], ["H", 0.9802, 0.84, 0.2034], ["H", 0.4783, 0.5957, 0.2017], ["H", 0.055, 0.0082, 0.1923], ["H", 0.6492, 0.8879, 0.1846], ["H", 0.6486, 0.8831, 0.8882], ["H", 0.9595, 0.5131, 0.9062], ["H", 0.6315, 0.5116, 0.9212], ["H", 0.2929, 0.5058, 0.9117]]}, "definitions": "The barrier for holes is the channel's valence edge less the insulator's, and that for electrons is the insulator's conduction edge less the channel's. By our own rule, the glass's valence edge passes over one filled level for every 20 anions, which in oxides usually puts it 0.2 to 0.7 eV under the highest, and with nitrogen can put it further. Its conduction edge passes over up to as many empty levels that are spread over fewer than ten atoms.", "run_times": ["r²SCAN and HSE06 on the channel in our DFT code, 2 runs (3 to 12 atoms): 22 to 28 s each on 16 vCPUs (AMD EPYC, Intel Xeon).", "melt, quench and vibrations of the glass with PET-MAD, 6 runs (147 atoms): 2,649 to 4,424 s each on 4 vCPUs (AMD EPYC).", "r²SCAN relaxation of the glass in our DFT code, with no result: 371 s on 16 vCPUs (AMD EPYC).", "r²SCAN relaxation of the glass in our DFT code, 5 runs (147 atoms): 238 to 810 s each on 16 vCPUs (AMD EPYC, Intel Xeon).", "levels of the glass in our DFT code, once with HSE06 and twice with dielectric-dependent PBE0, 5 runs (147 atoms): 733 to 990 s each on 16 vCPUs (AMD EPYC).", "melt and quench of the film with PET-MAD, 16 runs (172 atoms): 2,183 to 4,288 s each on 4 vCPUs (AMD EPYC).", "relaxation of the sheet on the film with PET-MAD and D3, 16 runs (208 atoms): 386 to 976 s each on 4 vCPUs (AMD EPYC, Intel Xeon).", "r²SCAN+rVV10 relaxation of the stack in our DFT code, 16 runs (208 atoms): 102 to 219 s each on 16 vCPUs (AMD EPYC, Intel Xeon)."]}